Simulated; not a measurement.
{"formula": "NiRuAs", "space_group": "F-43m", "property": "plasma frequency and Fermi velocity", "method": {"name": "r²SCAN", "program": "The DFT code and BoltzTraP2 26.3.1", "known_error": "In our tests on 28 metals, its plasma frequencies missed the measured ones by 13% in the median and were mostly too high, most of all in the magnets Fe and FeSn, at 1.7 and 2.6 times the measured."}, "notes": ["BoltzTraP2 interpolated the bands from 165 irreducible k-points. The sums over the Fermi surface are at 300 K, without spin–orbit coupling. The plasma frequency is Drude's, unscreened. All electrons are taken to have one mean free path λ, which isn't calculated. Correlations that make electrons heavier are left out."], "values": {"plasma_frequency_eV": 5.7, "rms_fermi_velocity_1e5_m_per_s": 6.18, "resistivity_times_mean_free_path_1e-16_ohm_m2": 9.6}, "structure": {"cell": {"a": 5.552}, "sites": [["Ni", "4a", 0, 0, 0], ["Ru", "4b", 0.5, 0.5, 0.5], ["As", "4c", 0.25, 0.25, 0.25]], "relaxed_in": "r²SCAN", "starting_structure": "a calculated one from the Open Quantum Materials Database"}, "ground_state": {"method": "r²SCAN", "program": "dft", "energy_above_hull_meV_per_atom": 59, "magnetic_order": "none"}, "notes_on_the_results": {"notes": ["On their own k-mesh, these sums have 0.46 states per eV and atom at the Fermi level."]}, "run_times": {"this_property": ["r²SCAN single point with band energies, 3 runs (3 atoms, 1,024 k-points): from 10 s (bands at 72 k-points) to 21 s (bands at 320 k-points) on 4 vCPUs (Intel Xeon), summing to 44 s.", "BoltzTraP2, band interpolation and Boltzmann transport, 2 runs (3 atoms, 4 bands): 7 s (72 irreducible k-points) and 7 s (165 irreducible k-points) on 4 vCPUs (AMD EPYC).", "Together these used 3.9 vCPU-minutes."]}}